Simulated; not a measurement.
{"material": "amorphous SiO₂/largely crystalline HfO₂ with an oxide layer of 75% Yb and 25% In", "family": "dipole layers between amorphous silica and largely crystalline hafnia", "design": {"dopant": "Yb", "codopant": "In", "share": 25}, "added_cations_1e14_per_cm2": {"In": 1.81, "Yb": 5.44}, "method": "Learned potentials made this structure. NEP89 quenched the two films, and PET-MAD relaxed them, and then, with every mass set to 25 u, melted the middle of the stack at 5000 K, held it at 3200 K for 4.5 ps, cooled it to 1400 K in 9 ps and then to 100 K, and relaxed it. r²SCAN in VASP at 420 eV (PAW, Γ point, dipole correction) then relaxed it for up to 12 steps, towards 0.12 eV/Å. Atoms tagged 0 stayed where the potentials put them, and those tagged 2 moved as one body. A threshold shift is the vacuum step of a blank, which is the same stack with a layer of HfO₂, less this stack's. The learned potential is poor for open 4f shells, so it melted Lu in place of Yb, and only the DFT relaxation tells the two apart. There Yb is trivalent, with its 4f electrons held in the core, so their levels are left out of the gap. Our DFT code has no PAW file of Eu, Gd or Yb with 4f in the core, so VASP calculated these cells. The undoped ones are our DFT code's.", "check_against_measurements": "This method missed its check: for six elements, differences between mean shifts were 0.32 V off, where 0.25 was allowed and predicting no change gives 0.44. That supports a large change's direction, and not its size. The other quantities are unchecked. No measured shift was compared for In. No measured shift was compared for Yb.", "limits": "There is no silicon channel, gate metal or fixed charge, and the layer was put at the interface by hand. The potentials have no explicit long-range electrostatics. PET-MAD's energies favour large dipoles more than r²SCAN's do, so it probably exaggerates differences between layers. The slab's free faces can set its gap. The melt's height is fixed by an assumed volume for each oxide, which the added thickness mostly repeats.", "note": "This is one small glass. Its step scatters from glass to glass by 0.6 to 1.2 V, depending on the layer, so only the mean of many is a prediction. A state's shares are of its weight inside VASP's PAW spheres, and another division would give other shares.", "zero_of_the_shifts": "The blank only adds HfO₂ to HfO₂, which should shift nothing, yet its vacuum step lies 0.26 ± 0.05 V from that of the stack with no layer, for an unknown cause. So the zero of these shifts is unsure by about that much, and those from the blank were mostly more negative than the measured ones. This layer's mean shift is negative from the blank and positive from the stack with no layer, so the calculation doesn't show which way it moves a threshold.", "threshold_shift_of_all_cells_V": {"mean": -0.165, "standard_error": 0.072, "cells": 125, "mean_from_the_stack_with_no_layer": 0.103}, "r2SCAN": {"vacuum_step_hafnia_less_silica_eV": -0.933, "slab_gap_eV": 3.94, "highest_filled_state_shares": {"O": 0.87, "Si": 0.0, "Hf": 0.03, "Yb": 0.09, "In": 0.0}, "lowest_empty_state_shares": {"O": 0.36, "Si": 0.02, "Hf": 0.16, "Yb": 0.14, "In": 0.31}, "threshold_shift_V": -0.212, "largest_force_left_eV_per_angstrom": 0.079, "dopants": {"In": {"effective_coordination_number": 5.3, "oxygen_bond_angstrom": 2.164, "share_of_its_oxygens_on_Si": 0.36, "share_of_its_oxygens_on_Hf": 0.55}, "Yb": {"effective_coordination_number": 5.21, "oxygen_bond_angstrom": 2.197, "share_of_its_oxygens_on_Si": 0.44, "share_of_its_oxygens_on_Hf": 0.74}}, "Si_O_Si_bridges": 40, "oxygens_on_one_Si": 16, "O_O_bonds": 0}, "structure_from_the_learned_potentials": {"cell_angstrom": [10.5, 10.5, 29.0], "elements": "O O O O O O O O O Si O O Si Si O Si Si Si O O O O O O O Si O O O O O Si O O O O O O O O O O Si Si Si O Si O O O Si O O O Si Si O O Si Si Si O Si O Si Si O O Si O Si Si O Hf O O Hf Hf Hf O O Hf Hf O O O O Hf O O O O Hf Hf Hf Hf Hf O O O O Hf Hf O O O Hf O Hf O O O Hf Hf O O Hf O O Hf O Hf O O O Hf Hf O O O O O O Hf O O O O O O O O O O Yb O O O O O O O Yb O O Yb In In Yb O Yb O Yb O", "tags": "01101110110101000101001000100111001000011100110111111101000100000100111121112212122111121122111111222112222212221121222222121221111122122212111111111111111111111111", "positions_angstrom": [[2.528, 2.356, 7.843], [2.882, 7.984, 11.08], [10.471, 9.472, 13.014], [9.384, 2.866, 5.57], [4.324, 1.994, 10.366], [0.372, 3.897, 12.282], [9.336, 6.54, 12.443], [5.701, 1.542, 8.228], [6.878, 2.213, 10.614], [1.704, 7.805, 10.001], [9.777, 0.232, 5.84], [0.793, 6.635, 10.618], [1.121, 2.605, 8.617], [7.326, 3.515, 14.949], [4.651, 5.591, 5.3], [5.046, 5.304, 8.454], [5.757, 1.38, 6.615], [9.841, 9.41, 9.81], [10.267, 6.33, 7.656], [7.384, 3.867, 13.323], [6.161, 8.542, 7.958], [0.676, 4.146, 8.46], [4.779, 8.931, 12.636], [8.3, 8.687, 6.288], [2.06, 7.514, 8.441], [2.782, 2.344, 6.224], [3.115, 0.122, 11.713], [6.246, 7.569, 5.515], [6.214, 5.723, 7.423], [9.12, 8.044, 10.291], [0.939, 9.234, 9.964], [9.679, 6.617, 10.862], [2.756, 3.814, 5.536], [6.211, 10.37, 6.141], [9.445, 0.144, 10.774], [10.495, 1.789, 7.775], [9.468, 9.701, 8.294], [2.093, 6.323, 6.131], [4.251, 1.66, 6.002], [4.704, 9.344, 9.945], [1.189, 2.288, 10.205], [6.429, 7.773, 10.911], [6.706, 8.83, 6.461], [8.045, 3.649, 6.156], [3.847, 9.241, 11.329], [2.772, 2.666, 12.328], [3.29, 5.213, 6.119], [5.895, 6.695, 13.523], [3.172, 2.782, 19.267], [4.818, 6.669, 9.299], [3.848, 1.574, 11.832], [5.541, 4.038, 9.308], [7.185, 8.977, 13.264], [0.66, 1.314, 12.609], [1.117, 7.121, 7.17], [9.91, 0.317, 12.316], [1.428, 1.684, 5.575], [7.371, 4.934, 5.328], [9.78, 4.975, 8.422], [1.215, 2.65, 11.81], [6.162, 5.963, 5.817], [6.855, 2.518, 6.18], [9.676, 9.382, 6.723], [8.59, 4.231, 7.596], [10.389, 1.69, 6.144], [5.628, 8.075, 9.466], [3.717, 4.89, 7.649], [0.492, 8.458, 6.478], [6.144, 7.929, 12.55], [9.174, 5.395, 9.888], [5.652, 2.443, 9.57], [8.559, 6.723, 16.663], [3.491, 9.069, 23.7], [7.039, 2.055, 12.563], [8.619, 5.323, 17.616], [5.488, 5.602, 18.019], [1.742, 2.668, 23.27], [1.743, 7.918, 23.267], [10.27, 3.496, 16.955], [6.994, 6.628, 23.636], [3.483, 0.36, 20.13], [3.491, 5.254, 22.169], [5.242, 7.917, 23.268], [3.527, 5.604, 16.187], [1.848, 0.157, 17.982], [0.59, 4.798, 15.56], [3.544, 5.766, 19.95], [10.496, 0.004, 22.169], [9.546, 9.823, 15.411], [3.3, 0.22, 15.464], [10.49, 3.819, 23.693], [5.241, 9.384, 21.88], [1.747, 1.418, 19.552], [5.078, 1.561, 19.445], [5.468, 6.805, 19.58], [8.494, 0.855, 16.076], [6.918, 4.07, 18.242], [4.846, 8.348, 18.509], [10.493, 6.63, 23.636], [3.494, 1.379, 23.642], [1.743, 4.133, 21.878], [6.582, 9.451, 18.103], [3.354, 9.383, 17.192], [8.745, 9.388, 21.876], [1.745, 1.406, 21.688], [8.746, 6.659, 21.682], [8.742, 2.666, 23.262], [10.493, 9.071, 23.694], [8.74, 1.493, 19.431], [6.99, 3.817, 23.689], [5.239, 1.405, 21.682], [6.994, 1.378, 23.633], [8.923, 6.7, 19.577], [1.586, 6.462, 19.596], [5.242, 6.656, 21.684], [5.128, 1.382, 12.853], [5.241, 2.667, 23.263], [8.742, 4.136, 21.875], [8.748, 1.408, 21.68], [10.492, 5.253, 22.168], [1.745, 6.655, 21.684], [6.993, 0.001, 22.167], [10.452, 0.253, 20.032], [3.492, 3.82, 23.695], [4.945, 0.24, 17.912], [6.992, 5.253, 22.167], [3.492, 0.002, 22.173], [10.388, 5.36, 20.088], [7.265, 7.941, 19.412], [7.118, 5.417, 19.983], [5.261, 3.004, 17.954], [4.596, 8.481, 15.821], [1.745, 9.382, 21.876], [8.744, 7.92, 23.264], [6.852, 0.186, 19.812], [3.492, 6.628, 23.639], [10.493, 1.378, 23.639], [5.24, 4.134, 21.873], [1.492, 5.084, 18.039], [6.993, 9.069, 23.693], [7.073, 2.703, 19.733], [6.912, 1.922, 14.883], [8.348, 2.559, 17.52], [6.852, 10.193, 16.181], [5.215, 10.216, 14.727], [9.086, 6.599, 15.126], [7.144, 7.477, 16.692], [2.148, 7.821, 18.228], [8.921, 3.533, 15.266], [8.722, 10.485, 17.983], [9.649, 7.498, 17.581], [0.053, 2.559, 18.849], [0.197, 9.286, 18.254], [0.09, 1.701, 16.09], [6.545, 4.49, 15.92], [1.669, 6.506, 16.37], [3.618, 4.415, 17.982], [9.0, 8.324, 13.936], [5.421, 6.469, 15.655], [0.03, 7.903, 19.881], [9.83, 4.854, 13.805], [1.576, 8.729, 16.009], [1.164, 0.049, 15.006], [8.626, 1.003, 13.038]]}, "structure_after_r2SCAN": {"cell_angstrom": [10.5, 10.5, 29.0], "elements": "O O O O O O O O O Si O O Si Si O Si Si Si O O O O O O O Si O O O O O Si O O O O O O O O O O Si Si Si O Si O O O Si O O O Si Si O O Si Si Si O Si O Si Si O O Si O Si Si O Hf O O Hf Hf Hf O O Hf Hf O O O O Hf O O O O Hf Hf Hf Hf Hf O O O O Hf Hf O O O Hf O Hf O O O Hf Hf O O Hf O O Hf O Hf O O O Hf Hf O O O O O O Hf O O O O O O O O O O Yb O O O O O O O Yb O O Yb In In Yb O Yb O Yb O", "tags": "01101110110101000101001000100111001000011100110111111101000100000100111121112212122111121122111111222112222212221121222222121221111122122212111111111111111111111111", "positions_angstrom": [[2.528, 2.356, 7.843], [2.841, 7.952, 11.081], [10.467, 9.397, 12.967], [9.384, 2.866, 5.57], [4.265, 2.058, 10.312], [0.276, 3.86, 12.062], [9.267, 6.506, 12.344], [5.701, 1.542, 8.228], [6.854, 2.071, 10.543], [1.67, 7.794, 9.993], [9.777, 0.232, 5.84], [0.749, 6.612, 10.562], [1.121, 2.605, 8.617], [7.073, 3.328, 14.671], [4.651, 5.591, 5.3], [5.046, 5.304, 8.454], [5.757, 1.38, 6.615], [9.803, 9.41, 9.812], [10.267, 6.33, 7.656], [7.227, 3.595, 13.028], [6.161, 8.542, 7.958], [0.676, 4.146, 8.46], [4.776, 8.959, 12.524], [8.3, 8.687, 6.288], [2.06, 7.514, 8.441], [2.782, 2.344, 6.224], [3.02, 0.11, 11.586], [6.246, 7.569, 5.515], [6.214, 5.723, 7.423], [9.08, 8.03, 10.23], [0.898, 9.224, 9.983], [9.638, 6.607, 10.787], [2.756, 3.814, 5.536], [6.211, 10.37, 6.141], [9.355, 0.122, 10.797], [10.495, 1.789, 7.775], [9.468, 9.701, 8.294], [2.093, 6.323, 6.131], [4.251, 1.66, 6.002], [4.609, 9.328, 9.857], [1.198, 2.195, 10.167], [6.419, 7.802, 10.789], [6.706, 8.83, 6.461], [8.045, 3.649, 6.156], [3.786, 9.236, 11.257], [2.713, 2.646, 12.297], [3.29, 5.213, 6.119], [5.835, 6.651, 13.301], [2.848, 2.442, 18.792], [4.761, 6.669, 9.268], [3.761, 1.554, 11.74], [5.572, 4.044, 9.3], [7.216, 8.957, 13.057], [0.604, 1.288, 12.566], [1.117, 7.121, 7.17], [9.887, 0.252, 12.327], [1.428, 1.684, 5.575], [7.371, 4.934, 5.328], [9.78, 4.975, 8.422], [1.168, 2.606, 11.752], [6.162, 5.963, 5.817], [6.855, 2.518, 6.18], [9.676, 9.382, 6.723], [8.59, 4.231, 7.596], [10.389, 1.69, 6.144], [5.57, 8.077, 9.409], [3.717, 4.89, 7.649], [0.492, 8.458, 6.478], [6.128, 7.932, 12.415], [9.125, 5.372, 9.856], [5.631, 2.447, 9.551], [8.246, 6.44, 16.33], [3.152, 8.728, 23.228], [6.984, 1.724, 12.441], [8.288, 5.046, 17.266], [5.177, 5.33, 17.603], [1.403, 2.327, 22.798], [1.404, 7.576, 22.796], [10.014, 3.342, 16.662], [6.655, 6.287, 23.164], [3.148, 0.006, 19.624], [3.152, 4.912, 21.697], [4.904, 7.575, 22.796], [3.239, 5.402, 15.803], [1.462, -0.136, 17.444], [0.334, 4.547, 15.172], [3.2, 5.452, 19.486], [10.157, -0.338, 21.697], [9.501, 9.543, 15.433], [3.092, 0.091, 15.258], [10.151, 3.478, 23.221], [4.902, 9.042, 21.408], [1.428, 1.094, 19.09], [4.768, 1.237, 18.994], [5.154, 6.511, 19.158], [8.328, 0.649, 15.778], [6.589, 3.774, 17.869], [4.529, 8.08, 18.161], [10.154, 6.288, 23.164], [3.155, 1.038, 23.17], [1.404, 3.791, 21.406], [6.311, 9.15, 17.701], [3.088, 9.06, 16.871], [8.406, 9.046, 21.404], [1.406, 1.065, 21.216], [8.407, 6.317, 21.21], [8.403, 2.325, 22.791], [10.154, 8.729, 23.222], [8.448, 1.244, 19.055], [6.651, 3.476, 23.217], [4.9, 1.063, 21.21], [6.655, 1.036, 23.161], [8.605, 6.41, 19.174], [1.241, 6.164, 19.153], [4.903, 6.314, 21.212], [5.039, 1.264, 12.721], [4.902, 2.326, 22.791], [8.403, 3.794, 21.403], [8.409, 1.066, 21.208], [10.153, 4.911, 21.696], [1.406, 6.313, 21.213], [6.654, -0.34, 21.695], [10.164, -0.059, 19.595], [3.154, 3.479, 23.224], [4.721, -0.042, 17.437], [6.653, 4.911, 21.696], [3.154, -0.339, 21.702], [10.052, 5.049, 19.626], [6.943, 7.623, 19.002], [6.772, 5.098, 19.561], [4.95, 2.715, 17.534], [4.44, 8.337, 15.532], [1.406, 9.04, 21.404], [8.405, 7.578, 22.792], [6.498, -0.144, 19.415], [3.153, 6.286, 23.168], [10.154, 1.037, 23.168], [4.901, 3.793, 21.402], [1.137, 4.777, 17.6], [6.654, 8.727, 23.221], [6.718, 2.378, 19.323], [6.692, 1.727, 14.668], [8.075, 2.311, 17.189], [6.74, 9.94, 15.841], [5.005, 10.19, 14.608], [8.839, 6.36, 14.833], [6.852, 7.225, 16.355], [1.804, 7.546, 17.822], [8.634, 3.426, 15.05], [8.418, 10.252, 17.68], [9.344, 7.201, 17.236], [-0.247, 2.283, 18.517], [-0.184, 9.01, 17.856], [-0.182, 1.577, 15.792], [6.21, 4.304, 15.55], [1.383, 6.263, 15.924], [3.298, 4.123, 17.547], [8.961, 8.202, 13.834], [5.133, 6.29, 15.329], [-0.297, 7.597, 19.494], [9.528, 4.656, 13.519], [1.547, 8.396, 15.502], [1.036, -0.101, 14.925], [8.634, 0.858, 13.182]]}, "run_times": ["melt and quench of 2 cells with the learned potential PET-MAD, 64 runs (164 atoms): 4,088 to 6,541 s each on 4 vCPUs (AMD EPYC).", "r²SCAN relaxation in VASP, 127 runs (164 atoms): 902 to 9,894 s each on 16 vCPUs (AMD EPYC, Intel Xeon).", "HSE06 single point in VASP, 4 runs (164 atoms): 1,234 to 2,274 s each on 16 vCPUs (AMD EPYC).", "r²SCAN relaxation in VASP, with no result as it passed its time limit: 24,004 s on 16 vCPUs (AMD EPYC)."]}